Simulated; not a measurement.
{"material": "ZrB₁₂ on AlGaSb₂(001)", "family": "metallic compounds on III–V and II–VI semiconductors", "design": {"semiconductor": "AlGaSb2", "face": "(001)", "contact": "ZrB12"}, "name": "ZrB₁₂ on AlGaSb₂(001)", "semiconductor": "AlGaSb2", "semiconductor_face": "(001)", "contact": "ZrB12", "contact_structure": "relaxed from COD 8100741", "contact_space_group": "Fm-3m", "spin": "none, so any magnetic order is left out", "terminating_element": null, "segregated_element": null, "method": "Periodic cells of alternating semiconductor and contact, each with two interfaces and its own orientation of the contact, which takes the strain. The learned potential PET-MAD chose each cell's endings and arrangement. Our DFT code then relaxed all but the semiconductor's middle in r²SCAN (PAW, 480 eV). A barrier joins r²SCAN's Fermi level to the bulk's HSE06 band edges through the electrostatic potential in that middle, with spin–orbit coupling in the valence edge. It and the interface energy are means of the cell's two interfaces. The interface energy is against the bulk semiconductor and the strained contact, whose strain energy is the learned potential's, at the chemical potentials given, which are in the middle of any range that is left free, and against the pure element for any added atoms. That with no reservoir has each cell at the potentials that favour it least, of those that the two crystals allow with the difference between the two mixed elements held as given. A relaxation has settled once its forces are under 0.12 eV/Å and the next step promises under 0.03 eV, or once they are under 0.35 eV/Å and two steps have gained under 0.03 eV.", "check_against_measurements": {"summary": "This method failed its comparison with measurements on such contacts. Against 47 published barriers of cleanly laid contacts on III–V crystals, nearly all pure metals and two on an antimony-covered face, it was 0.30 eV off (root mean square), and 0.19 eV too low on average. The difference between two contacts on one crystal was 0.22 eV off, which is worse than the 0.17 eV of predicting none, though the difference between two semiconductors under one metal did beat that. These compounds, the ordered alloys and interface energies are unchecked. So these values are this method's, and aren't known to be a real contact's.", "properties": {}}, "notes": ["with one cell, the barrier is that of the arrangement found, and another search could give a different one", "every interface is clean and at 0 K; the search lets the outer 3 to 4 Å of each crystal mix, which for a reactive metal can take up most or all of the contact, as that may be only 11 Å thick", "the search is short and can miss the lowest arrangement, and the barriers have no image lowering or band bending", "the k-mesh is shifted to leave out the zone's centre, so states at a band's very edge aren't sampled; a negative barrier means that the Fermi level lies in the band, and its size is rough", "VASP supplied the band edges' small steps from the k-mesh to the true extrema, and the spin–orbit shift", "the two mixed elements' chemical potentials differ as the energies of formation of AlSb and GaSb do, or as nearly as the contact allows", "AlGaSb₂ is an ordered crystal, which stands for the alloy with equal parts", "a parent compound's calculated gap is 0.2 to 0.4 eV too narrow, so this crystal's is probably narrower than the real alloy's"], "caution": "Some of these results are doubtful; see the notes after them.", "electron_barrier_eV": 0.53, "hole_barrier_eV": 0.31, "hse06_band_gap_eV": 0.85, "interface_energy_J_per_m2": 0.91, "interface_energy_with_no_reservoir_J_per_m2": 1.63, "values_are": "means over the cells", "cells_without_a_result": 0, "barrier_standard_error_eV": 0.14, "barrier_standard_error_is": "from the 0.14 eV by which such a contact's cells usually scatter", "chemical_potentials_against_the_elements_eV": {"Al": -0.3, "Ga": -0.23, "Sb": -0.23, "Zr": -1.48, "B": -0.12}, "cells": [{"contact_face": "(111)", "contact_strains_percent": [0.1, -3.7], "area_angstrom2": 114.0, "formula": "Al29B180Ga31Sb54Zr21", "electron_barrier_eV": 0.53, "hole_barrier_eV": 0.31, "interface_energy_J_per_m2": 0.91, "k_mesh": [4, 2, 1], "largest_force_eV_per_angstrom": 0.088, "relaxation_settled": true, "thickest_mixed_layer_angstrom": 1.1, "contact_atoms": 201, "contact_atoms_over_3.6_angstrom_from_the_semiconductors": 101, "structure_from_the_learned_potential": {"lattice_angstrom": [[-8.716, 0.0, 0.0], [-4.358, -13.075, 0.0], [-1.073, -3.143, 42.897]], "species": ["B", "B", "B", "B", "B", "B", "B", "B", "B", "B", "B", "B", "B", "B", "B", "B", "B", "B", "B", "B", "B", "B", "B", "B", "B", "B", "B", "B", "B", "B", "B", "B", "B", "B", "B", "B", "B", "B", "B", "B", "B", "B", "B", "B", "B", "Zr", "Zr", "Zr", "Zr", "Zr", "Ga", "Ga", "Ga", "Ga", "Ga", "Ga", "Ga", "Sb", "Sb", "Sb", "Sb", "Sb", "Sb", "Al", "Al", "Al", "Al", "Al", "Al", "Sb", "Sb", "Sb", "Sb", "Sb", "Sb", "Ga", "Ga", "Ga", "Ga", "Ga", "Ga", "Sb", "Sb", "Sb", "Sb", "Sb", "Sb", "Al", "Al", "Al", "Al", "Al", "Al", "Sb", "Sb", "Sb", "Sb", "Sb", "Sb", "Ga", "Ga", "Ga", "Ga", "Ga", "Ga", "Sb", "Sb", "Sb", "Sb", "Sb", "Sb", "Al", "Al", "Al", "Al", "Al", "Al", "Sb", "Sb", "Sb", "Sb", "Sb", "Sb", "Ga", "Ga", "Ga", "Ga", "Ga", "Ga", "Sb", "Sb", "Sb", "Sb", "Sb", "Sb", "Al", "Al", "Al", "Al", "Al", "Al", "Sb", "Sb", "Sb", "Sb", "Sb", "Sb", "Ga", "Ga", "Ga", "Ga", "Ga", "Ga", "Sb", "Sb", "Sb", "Sb", "Sb", "Sb", "Zr", "Al", "Al", "Al", "Al", "Al", "Zr", "Zr", "Zr", "Zr", "Zr", "B", "B", "B", "B", "B", "B", "B", "B", "B", "B", "B", "B", "B", "B", "B", "B", "B", "B", "B", "B", "B", "B", "B", "B", "B", "B", "B", "B", "B", "B", "B", "B", "B", "B", "B", "B", "B", "B", "B", "B", "B", "B", "B", "B", "B", "B", "B", "B", "B", "B", "B", "B", "B", "B", "B", "B", "B", "B", "B", "B", "Zr", "Zr", "Zr", "Zr", "Zr", "B", "B", "B", "B", "B", "B", "B", "B", "B", "B", "B", "B", "B", "B", "B", "B", "B", "B", "B", "B", "B", "B", "B", "B", "B", "B", "B", "B", "B", "B", "B", "B", "B", "B", "B", "B", "B", "B", "B", "B", "B", "B", "B", "B", "B", "B", "B", "B", "B", "B", "B", "B", "B", "B", "B", "B", "B", "B", "B", "B", "Zr", "Zr", "Zr", "Zr", "Zr", "B", "B", "B", "B", "B", "B", "B", "B", "B", "B", "B", "B", "B", "B", "B"], "cartesian_positions_angstrom": [[-6.258, -2.738, -17.272], [-4.797, -1.815, -17.223], [-4.783, -0.132, -17.266], [-3.332, -8.019, -17.294], [-7.656, -12.337, -17.276], [-4.782, -10.674, -17.239], [-6.236, -9.754, -17.28], [-6.232, -7.99, -17.225], [-1.89, -0.161, -17.214], [-3.308, -9.768, -17.236], [-10.593, -10.599, -17.258], [-4.784, -12.36, -17.26], [-7.664, -7.132, -17.186], [-6.261, -4.503, -17.158], [-9.129, -9.692, -17.23], [-7.666, -10.6, -17.236], [-1.888, -1.914, -17.222], [-7.69, -1.905, -17.212], [-7.662, -0.165, -17.251], [-10.644, -7.14, -17.2], [-10.611, -12.342, -17.208], [-7.681, -5.399, -17.186], [-9.152, -8.003, -17.239], [-9.162, -4.512, -17.208], [-9.147, -2.826, -17.183], [-3.328, -2.74, -17.18], [-4.771, -7.088, -17.157], [-3.319, -4.486, -17.174], [-4.784, -5.383, -17.145], [-1.922, -5.391, -17.128], [-5.856, -3.532, -15.73], [-5.809, -8.91, -15.756], [-4.312, -9.819, -15.758], [-4.281, -8.058, -15.732], [-8.626, -12.354, -15.752], [-4.347, -2.637, -15.694], [-1.449, -1.032, -15.706], [-10.165, -11.457, -15.711], [-8.627, -7.174, -15.674], [-8.642, -0.14, -15.712], [-8.676, -5.374, -15.668], [-8.627, -10.567, -15.699], [-4.338, -4.402, -15.66], [-8.655, -1.944, -15.669], [-10.198, -6.329, -15.635], [-6.218, -11.508, -15.459], [-10.573, -8.911, -15.424], [-6.19, -6.265, -15.397], [-6.212, -0.957, -15.411], [-1.883, -3.651, -15.35], [-3.31, -0.946, -14.656], [-7.669, -8.883, -14.616], [-7.709, -3.665, -14.588], [-12.068, -11.564, -14.562], [-3.254, -6.832, -14.29], [-4.141, -4.757, -13.484], [-4.173, -9.988, -12.804], [-10.546, -8.633, -12.404], [-1.829, -4.164, -12.347], [-5.928, -0.075, -12.337], [-6.487, -4.37, -12.292], [-6.51, -8.773, -12.233], [-7.37, -13.076, -12.175], [-10.86, -10.925, -10.875], [-10.782, -6.42, -10.88], [-2.259, -2.133, -10.724], [-6.435, -2.173, -10.734], [-6.527, -6.543, -10.738], [-6.767, -10.894, -10.693], [-4.408, -10.949, -9.358], [-4.276, -6.538, -9.311], [-8.706, -2.113, -9.298], [-8.698, -6.518, -9.207], [-8.851, -10.871, -9.102], [-4.35, -2.257, -9.105], [-8.727, -8.665, -7.644], [-8.714, -4.304, -7.716], [-4.348, -8.739, -7.758], [-4.354, -4.448, -7.649], [-4.37, -0.03, -7.655], [0.01, 0.004, -7.701], [-10.896, -8.716, -6.152], [-2.179, -4.358, -6.152], [-6.537, -8.716, -6.152], [-6.537, -4.358, -6.152], [-6.537, 0.0, -6.152], [-2.179, 0.0, -6.152], [-10.896, -10.896, -4.608], [-2.179, -6.537, -4.608], [-6.537, -10.896, -4.608], [-6.537, -6.537, -4.608], [-6.537, -2.179, -4.608], [-2.179, -2.179, -4.608], [-8.716, -10.896, -3.064], [-8.716, -6.537, -3.064], [-4.358, -10.896, -3.064], [-4.358, -6.537, -3.064], [-4.358, -2.179, -3.064], [-8.716, -2.179, -3.064], [-8.716, -8.716, -1.532], [-8.716, -4.358, -1.532], [-4.358, -8.716, -1.532], [-4.358, -4.358, -1.532], [-4.358, 0.0, -1.532], [0.0, 0.0, -1.532], [-10.896, -8.716, 0.0], [-2.179, -4.358, 0.0], [-6.537, -8.716, 0.0], [-6.537, -4.358, 0.0], [-6.537, 0.0, 0.0], [-2.179, 0.0, 0.0], [-10.896, -10.896, 1.544], [-2.179, -6.537, 1.544], [-6.537, -10.896, 1.544], [-6.537, -6.537, 1.544], [-6.537, -2.179, 1.544], [-2.179, -2.179, 1.544], [-8.716, -10.896, 3.088], [-8.716, -6.537, 3.088], [-4.358, -10.896, 3.088], [-4.358, -6.537, 3.088], [-4.358, -2.179, 3.088], [-8.716, -2.179, 3.088], [-8.716, -8.716, 4.62], [-8.716, -4.358, 4.62], [-4.358, -8.716, 4.62], [-4.358, -4.358, 4.62], [-4.358, 0.0, 4.62], [0.0, 0.0, 4.62], [-10.896, -8.716, 6.152], [-2.179, -4.358, 6.152], [-6.537, -8.716, 6.152], [-6.537, -4.358, 6.152], [-6.537, 0.0, 6.152], [-2.179, 0.0, 6.152], [-10.952, -10.894, 7.731], [-2.202, -6.537, 7.677], [-6.533, -10.893, 7.723], [-6.493, -6.543, 7.616], [-6.446, -2.177, 7.677], [-2.245, -2.184, 7.718], [-8.662, -6.514, 9.079], [-8.672, -2.135, 9.094], [-4.396, -6.536, 9.231], [-8.74, -10.864, 9.26], [-4.396, -10.987, 9.353], [-4.378, -2.161, 9.375], [-8.571, -4.31, 10.549], [-8.756, -8.602, 10.69], [-4.494, -8.715, 10.757], [-4.419, -4.432, 10.883], [-8.738, -12.958, 10.912], [-8.73, -0.198, 10.887], [-1.977, -4.667, 11.993], [-10.969, -8.357, 12.229], [-2.227, -0.407, 12.332], [-10.941, -12.962, 12.388], [-6.665, -8.768, 12.391], [-6.669, -4.432, 12.402], [-8.724, -6.679, 13.379], [-5.77, -6.778, 14.243], [-5.836, -1.562, 14.326], [-5.807, -12.022, 14.376], [-10.174, -9.504, 14.395], [-1.449, -4.088, 14.414], [-2.899, -6.805, 15.258], [-2.877, -1.507, 15.248], [-11.593, -12.047, 15.267], [-7.233, -9.406, 15.252], [-7.24, -4.164, 15.28], [-4.829, -5.074, 15.56], [-4.832, -3.254, 15.534], [-4.832, -10.304, 15.534], [-4.828, -8.487, 15.545], [-3.301, -4.156, 15.552], [-9.174, -11.118, 15.547], [-9.191, -2.46, 15.552], [-7.632, -6.776, 15.561], [-9.184, -7.717, 15.558], [-3.299, -9.408, 15.576], [-7.655, -1.59, 15.57], [-9.176, -12.919, 15.581], [-0.466, -0.66, 15.589], [-7.648, -11.997, 15.575], [-9.205, -5.88, 15.594], [-7.232, -7.676, 17.062], [-10.169, -7.667, 17.061], [-5.811, -5.032, 17.106], [-4.332, -2.378, 17.047], [-7.226, -5.912, 17.062], [-4.341, -7.621, 17.06], [-4.344, -5.931, 17.096], [-2.881, -5.041, 17.049], [-5.808, -8.524, 17.065], [-2.878, -8.527, 17.099], [-10.187, -5.927, 17.097], [-4.337, -11.182, 17.044], [-2.876, -3.287, 17.094], [-1.448, -2.431, 17.074], [-5.797, -3.284, 17.073], [-5.79, -10.264, 17.097], [-8.692, -8.576, 17.064], [-10.162, -11.139, 17.057], [-7.222, -0.69, 17.05], [-8.683, -10.26, 17.089], [-4.322, -0.693, 17.097], [-7.214, -12.876, 17.074], [-8.7, -5.028, 17.095], [-8.7, -3.34, 17.064], [-1.447, -0.689, 17.123], [-11.59, -10.279, 17.097], [-4.333, -12.875, 17.097], [-10.156, -12.88, 17.099], [-7.23, -2.437, 17.119], [-7.205, -11.129, 17.079], [-8.253, -2.523, 18.574], [-8.159, -12.892, 18.581], [-3.926, -10.302, 18.542], [-8.214, -7.722, 18.568], [-3.811, -5.0, 18.562], [-1.011, -1.616, 18.589], [-9.668, -11.947, 18.556], [-5.389, -9.346, 18.58], [-9.71, -6.84, 18.572], [-5.364, -4.111, 18.583], [-8.17, -0.74, 18.55], [-8.131, -11.116, 18.584], [-3.889, -8.48, 18.569], [-8.176, -5.931, 18.576], [-3.889, -3.208, 18.565], [-5.836, -6.825, 18.923], [-1.432, -4.196, 18.902], [-5.777, -1.52, 18.906], [-5.8, -11.987, 18.931], [-10.095, -9.416, 18.936], [-6.295, -3.879, 19.999], [-1.942, -1.838, 20.008], [-10.652, -11.759, 19.925], [-6.264, -9.258, 20.036], [-10.65, -7.078, 19.986], [-7.975, -3.419, 20.029], [-3.164, -0.595, 20.002], [-12.304, -11.273, 19.919], [-7.857, -8.562, 20.031], [-3.168, -5.832, 19.948], [-7.525, -5.117, 19.979], [-3.615, -2.31, 20.03], [-11.894, -12.98, 19.909], [-7.644, -10.337, 20.044], [-3.61, -7.523, 19.985], [-5.916, -5.189, 21.099], [-1.384, -2.239, 21.655], [-10.252, -13.016, 21.066], [-5.823, -10.346, 21.361], [-10.082, -7.457, 21.627], [-5.738, -3.49, 21.656], [-1.588, -0.526, 21.1], [-10.115, -11.292, 21.525], [-5.739, -8.615, 21.631], [-10.257, -5.769, 21.089], [-8.644, -3.152, 21.664], [-4.478, -0.897, 21.106], [-4.297, -11.049, 21.503], [-8.705, -8.441, 21.618], [-4.452, -6.095, 21.102], [-7.14, -2.423, 21.239], [-7.494, -12.921, 21.629], [-11.464, -10.276, 21.09], [-7.208, -7.603, 21.389], [-3.037, -5.031, 21.484], [-7.437, -5.892, 21.552], [-2.79, -3.307, 21.254], [-7.39, -0.698, 21.455], [-7.37, -11.179, 21.615], [-2.691, -8.512, 21.109], [-8.822, -4.84, 21.105], [-4.293, -2.577, 21.664], [-4.454, -12.752, 21.074], [-8.805, -10.237, 21.386], [-4.242, -7.81, 21.631], [-6.575, -4.907, 22.732], [-2.669, -2.511, 22.794], [-10.943, -12.764, 22.687], [-6.658, -10.186, 22.882], [-11.383, -7.752, 22.752], [-8.26, -4.467, 22.76], [-3.9, -1.258, 22.751], [-12.613, -12.282, 22.691], [-8.27, -9.545, 22.895], [-3.898, -6.527, 22.758], [-7.034, -3.216, 22.784], [-2.219, -0.825, 22.747], [-11.393, -11.041, 22.706], [-6.932, -8.45, 22.896], [-2.228, -6.03, 22.724], [-4.461, -9.3, 23.855], [-8.76, -6.878, 23.831], [-4.392, -4.151, 23.845], [-8.757, -1.575, 23.836], [-8.726, -11.921, 23.79], [-4.82, -6.72, 24.202], [-9.192, -4.23, 24.17], [-4.83, -1.5, 24.157], [-4.789, -12.128, 24.139], [-9.267, -9.447, 24.24], [-6.297, -5.806, 24.183], [-2.025, -3.348, 24.175], [-6.299, -0.579, 24.15], [-6.232, -11.125, 24.232], [-10.788, -8.521, 24.209], [-6.367, -7.593, 24.257], [-1.948, -5.142, 24.192], [-6.39, -2.372, 24.167], [-6.302, -12.952, 24.161], [-10.818, -10.286, 24.175]]}, "structure_relaxed_in_r2scan": {"lattice_angstrom": [[-8.716, 0.0, 0.0], [-4.358, -13.075, 0.0], [-1.067, -3.196, 43.053]], "species": ["B", "B", "B", "B", "B", "B", "B", "B", "B", "B", "B", "B", "B", "B", "B", "B", "B", "B", "B", "B", "B", "B", "B", "B", "B", "B", "B", "B", "B", "B", "B", "B", "B", "B", "B", "B", "B", "B", "B", "B", "B", "B", "B", "B", "B", "Zr", "Zr", "Zr", "Zr", "Zr", "Ga", "Ga", "Ga", "Ga", "Ga", "Ga", "Ga", "Sb", "Sb", "Sb", "Sb", "Sb", "Sb", "Al", "Al", "Al", "Al", "Al", "Al", "Sb", "Sb", "Sb", "Sb", "Sb", "Sb", "Ga", "Ga", "Ga", "Ga", "Ga", "Ga", "Sb", "Sb", "Sb", "Sb", "Sb", "Sb", "Al", "Al", "Al", "Al", "Al", "Al", "Sb", "Sb", "Sb", "Sb", "Sb", "Sb", "Ga", "Ga", "Ga", "Ga", "Ga", "Ga", "Sb", "Sb", "Sb", "Sb", "Sb", "Sb", "Al", "Al", "Al", "Al", "Al", "Al", "Sb", "Sb", "Sb", "Sb", "Sb", "Sb", "Ga", "Ga", "Ga", "Ga", "Ga", "Ga", "Sb", "Sb", "Sb", "Sb", "Sb", "Sb", "Al", "Al", "Al", "Al", "Al", "Al", "Sb", "Sb", "Sb", "Sb", "Sb", "Sb", "Ga", "Ga", "Ga", "Ga", "Ga", "Ga", "Sb", "Sb", "Sb", "Sb", "Sb", "Sb", "Zr", "Al", "Al", "Al", "Al", "Al", "Zr", "Zr", "Zr", "Zr", "Zr", "B", "B", "B", "B", "B", "B", "B", "B", "B", "B", "B", "B", "B", "B", "B", "B", "B", "B", "B", "B", "B", "B", "B", "B", "B", "B", "B", "B", "B", "B", "B", "B", "B", "B", "B", "B", "B", "B", "B", "B", "B", "B", "B", "B", "B", "B", "B", "B", "B", "B", "B", "B", "B", "B", "B", "B", "B", "B", "B", "B", "Zr", "Zr", "Zr", "Zr", "Zr", "B", "B", "B", "B", "B", "B", "B", "B", "B", "B", "B", "B", "B", "B", "B", "B", "B", "B", "B", "B", "B", "B", "B", "B", "B", "B", "B", "B", "B", "B", "B", "B", "B", "B", "B", "B", "B", "B", "B", "B", "B", "B", "B", "B", "B", "B", "B", "B", "B", "B", "B", "B", "B", "B", "B", "B", "B", "B", "B", "B", "Zr", "Zr", "Zr", "Zr", "Zr", "B", "B", "B", "B", "B", "B", "B", "B", "B", "B", "B", "B", "B", "B", "B"], "cartesian_positions_angstrom": [[-6.251, -2.648, -17.312], [-4.778, -1.735, -17.287], [-4.784, -0.054, -17.32], [-3.307, -7.925, -17.329], [-7.66, -12.249, -17.348], [-4.786, -10.586, -17.316], [-6.242, -9.663, -17.336], [-6.255, -7.895, -17.271], [-1.903, -0.065, -17.295], [-3.313, -9.671, -17.29], [-10.601, -10.504, -17.315], [-4.792, -12.262, -17.319], [-7.666, -7.016, -17.287], [-6.249, -4.417, -17.263], [-9.128, -9.595, -17.288], [-7.662, -10.508, -17.301], [-1.895, -1.818, -17.276], [-7.674, -1.81, -17.265], [-7.664, -0.066, -17.312], [-10.625, -7.042, -17.248], [-10.619, -12.254, -17.268], [-7.677, -5.273, -17.254], [-9.142, -7.915, -17.3], [-9.16, -4.392, -17.271], [-9.148, -2.713, -17.266], [-3.309, -2.661, -17.253], [-4.775, -7.013, -17.272], [-3.306, -4.407, -17.234], [-4.773, -5.317, -17.21], [-1.913, -5.285, -17.211], [-5.834, -3.475, -15.768], [-5.82, -8.804, -15.787], [-4.338, -9.721, -15.81], [-4.297, -7.961, -15.795], [-8.64, -12.255, -15.787], [-4.325, -2.567, -15.745], [-1.446, -0.925, -15.746], [-10.166, -11.376, -15.742], [-8.637, -7.055, -15.745], [-8.653, -0.048, -15.756], [-8.686, -5.271, -15.725], [-8.642, -10.483, -15.745], [-4.331, -4.329, -15.702], [-8.664, -1.836, -15.718], [-10.188, -6.207, -15.68], [-6.23, -11.419, -15.516], [-10.571, -8.804, -15.482], [-6.206, -6.171, -15.467], [-6.221, -0.87, -15.475], [-1.879, -3.551, -15.406], [-3.303, -0.846, -14.693], [-7.682, -8.787, -14.66], [-7.702, -3.584, -14.645], [-12.075, -11.469, -14.606], [-3.278, -6.695, -14.369], [-4.166, -4.697, -13.439], [-4.128, -9.881, -12.872], [-10.52, -8.625, -12.391], [-1.826, -4.133, -12.346], [-5.927, -0.082, -12.341], [-6.524, -4.31, -12.312], [-6.491, -8.771, -12.26], [-7.396, -13.12, -12.154], [-10.826, -10.919, -10.9], [-10.82, -6.406, -10.907], [-2.278, -2.156, -10.674], [-6.456, -2.149, -10.706], [-6.544, -6.52, -10.767], [-6.73, -10.909, -10.708], [-4.375, -10.947, -9.351], [-4.297, -6.532, -9.309], [-8.715, -2.119, -9.251], [-8.724, -6.51, -9.225], [-8.825, -10.879, -9.114], [-4.376, -2.251, -9.074], [-8.724, -8.662, -7.658], [-8.712, -4.32, -7.706], [-4.35, -8.736, -7.761], [-4.357, -4.45, -7.647], [-4.367, -0.019, -7.648], [0.012, 0.021, -7.694], [-10.896, -8.716, -6.152], [-2.179, -4.358, -6.152], [-6.537, -8.716, -6.152], [-6.537, -4.358, -6.152], [-6.537, 0.0, -6.152], [-2.179, 0.0, -6.152], [-10.896, -10.896, -4.608], [-2.179, -6.537, -4.608], [-6.537, -10.896, -4.608], [-6.537, -6.537, -4.608], [-6.537, -2.179, -4.608], [-2.179, -2.179, -4.608], [-8.716, -10.896, -3.064], [-8.716, -6.537, -3.064], [-4.358, -10.896, -3.064], [-4.358, -6.537, -3.064], [-4.358, -2.179, -3.064], [-8.716, -2.179, -3.064], [-8.716, -8.716, -1.532], [-8.716, -4.358, -1.532], [-4.358, -8.716, -1.532], [-4.358, -4.358, -1.532], [-4.358, 0.0, -1.532], [0.0, 0.0, -1.532], [-10.896, -8.716, 0.0], [-2.179, -4.358, 0.0], [-6.537, -8.716, 0.0], [-6.537, -4.358, 0.0], [-6.537, 0.0, 0.0], [-2.179, 0.0, 0.0], [-10.896, -10.896, 1.544], [-2.179, -6.537, 1.544], [-6.537, -10.896, 1.544], [-6.537, -6.537, 1.544], [-6.537, -2.179, 1.544], [-2.179, -2.179, 1.544], [-8.716, -10.896, 3.088], [-8.716, -6.537, 3.088], [-4.358, -10.896, 3.088], [-4.358, -6.537, 3.088], [-4.358, -2.179, 3.088], [-8.716, -2.179, 3.088], [-8.716, -8.716, 4.62], [-8.716, -4.358, 4.62], [-4.358, -8.716, 4.62], [-4.358, -4.358, 4.62], [-4.358, 0.0, 4.62], [0.0, 0.0, 4.62], [-10.896, -8.716, 6.152], [-2.179, -4.358, 6.152], [-6.537, -8.716, 6.152], [-6.537, -4.358, 6.152], [-6.537, 0.0, 6.152], [-2.179, 0.0, 6.152], [-10.935, -10.892, 7.747], [-2.199, -6.54, 7.678], [-6.512, -10.889, 7.731], [-6.478, -6.542, 7.625], [-6.475, -2.184, 7.706], [-2.251, -2.185, 7.735], [-8.659, -6.528, 9.072], [-8.703, -2.14, 9.136], [-4.381, -6.531, 9.252], [-8.714, -10.893, 9.257], [-4.38, -10.985, 9.377], [-4.39, -2.163, 9.405], [-8.642, -4.358, 10.552], [-8.667, -8.623, 10.656], [-4.455, -8.706, 10.787], [-4.478, -4.436, 10.918], [-8.712, -12.967, 10.945], [-8.71, -0.184, 10.924], [-2.029, -4.694, 12.086], [-10.86, -8.404, 12.194], [-2.2, -0.4, 12.379], [-10.916, -12.908, 12.416], [-6.622, -8.736, 12.416], [-6.752, -4.459, 12.406], [-8.69, -6.718, 13.438], [-5.767, -6.745, 14.391], [-5.826, -1.485, 14.405], [-5.81, -11.978, 14.435], [-10.158, -9.463, 14.472], [-1.421, -4.024, 14.497], [-2.872, -6.75, 15.303], [-2.866, -1.449, 15.315], [-11.582, -12.021, 15.328], [-7.219, -9.349, 15.308], [-7.219, -4.11, 15.307], [-4.811, -4.991, 15.545], [-4.821, -3.198, 15.56], [-4.834, -10.267, 15.575], [-4.821, -8.478, 15.566], [-3.305, -4.084, 15.584], [-9.163, -11.077, 15.606], [-9.162, -2.391, 15.61], [-7.616, -6.744, 15.634], [-9.163, -7.659, 15.627], [-3.317, -9.39, 15.593], [-7.658, -1.508, 15.63], [-9.183, -12.846, 15.627], [-0.463, -0.624, 15.631], [-7.662, -11.96, 15.628], [-9.156, -5.824, 15.634], [-7.178, -7.63, 17.128], [-10.171, -7.612, 17.108], [-5.787, -4.968, 17.143], [-4.332, -2.316, 17.101], [-7.187, -5.847, 17.115], [-4.333, -7.582, 17.077], [-4.327, -5.882, 17.084], [-2.86, -4.988, 17.084], [-5.781, -8.508, 17.168], [-2.873, -8.487, 17.097], [-10.167, -5.876, 17.119], [-4.34, -11.152, 17.111], [-2.87, -3.231, 17.146], [-1.448, -2.386, 17.131], [-5.801, -3.224, 17.116], [-5.812, -10.25, 17.129], [-8.667, -8.5, 17.17], [-10.167, -11.084, 17.132], [-7.214, -0.639, 17.136], [-8.698, -10.181, 17.145], [-4.33, -0.633, 17.152], [-7.213, -12.831, 17.135], [-8.67, -4.97, 17.163], [-8.696, -3.287, 17.144], [-1.454, -0.65, 17.182], [-11.59, -10.243, 17.151], [-4.334, -12.838, 17.159], [-10.168, -12.823, 17.186], [-7.227, -2.387, 17.172], [-7.236, -11.084, 17.174], [-8.229, -2.473, 18.662], [-8.169, -12.784, 18.643], [-3.889, -10.297, 18.621], [-8.096, -7.617, 18.649], [-3.859, -4.952, 18.574], [-0.99, -1.571, 18.657], [-9.708, -11.898, 18.658], [-5.387, -9.448, 18.653], [-9.631, -6.766, 18.59], [-5.372, -4.048, 18.636], [-8.166, -0.688, 18.646], [-8.235, -10.994, 18.668], [-3.911, -8.502, 18.573], [-8.119, -5.857, 18.638], [-3.891, -3.168, 18.614], [-5.717, -6.707, 18.996], [-1.45, -4.194, 18.997], [-5.791, -1.488, 18.987], [-5.788, -11.988, 18.993], [-10.181, -9.289, 19.002], [-6.277, -3.907, 20.073], [-1.922, -1.78, 20.062], [-10.636, -11.69, 20.069], [-6.276, -9.575, 20.11], [-10.62, -6.81, 19.924], [-7.934, -3.359, 20.116], [-3.189, -0.558, 20.015], [-12.3, -11.212, 20.06], [-7.527, -8.37, 20.118], [-3.341, -5.835, 19.921], [-7.533, -5.095, 20.091], [-3.588, -2.262, 20.062], [-11.904, -12.912, 20.017], [-7.938, -10.106, 20.126], [-3.445, -7.598, 19.917], [-5.94, -5.138, 21.254], [-1.362, -2.173, 21.705], [-10.241, -12.987, 21.186], [-5.718, -10.092, 21.7], [-10.11, -7.587, 21.418], [-5.738, -3.416, 21.697], [-1.529, -0.486, 21.186], [-10.071, -11.311, 21.715], [-5.904, -8.369, 21.334], [-10.168, -5.798, 21.274], [-8.658, -3.109, 21.724], [-4.443, -0.824, 21.192], [-4.24, -10.929, 21.7], [-8.794, -8.632, 21.317], [-4.436, -5.896, 21.299], [-7.167, -2.354, 21.397], [-7.392, -12.825, 21.545], [-11.409, -10.258, 21.224], [-7.448, -7.591, 21.712], [-2.936, -4.937, 21.376], [-7.497, -5.845, 21.719], [-2.734, -3.227, 21.26], [-7.388, -0.64, 21.546], [-7.161, -11.105, 21.404], [-2.844, -8.534, 21.273], [-8.815, -4.796, 21.237], [-4.27, -2.539, 21.688], [-4.441, -12.648, 21.196], [-8.669, -10.355, 21.722], [-4.391, -7.648, 21.404], [-6.608, -4.887, 22.877], [-2.64, -2.466, 22.843], [-10.948, -12.722, 22.797], [-6.932, -10.286, 22.934], [-11.215, -7.672, 22.815], [-8.26, -4.384, 22.868], [-3.906, -1.272, 22.829], [-12.612, -12.213, 22.83], [-8.267, -9.167, 22.923], [-3.933, -6.68, 22.826], [-6.977, -3.178, 22.908], [-2.244, -0.744, 22.795], [-11.368, -11.003, 22.84], [-6.657, -8.548, 22.938], [-2.369, -5.888, 22.807], [-4.41, -9.329, 23.946], [-8.763, -6.776, 23.924], [-4.376, -4.144, 23.903], [-8.761, -1.539, 23.919], [-8.731, -11.926, 23.914], [-4.79, -6.716, 24.292], [-9.214, -4.181, 24.266], [-4.833, -1.454, 24.238], [-4.823, -12.04, 24.246], [-9.242, -9.301, 24.292], [-6.286, -5.827, 24.282], [-2.016, -3.288, 24.246], [-6.298, -0.538, 24.253], [-6.351, -11.145, 24.287], [-10.764, -8.447, 24.286], [-6.281, -7.621, 24.322], [-1.992, -5.07, 24.268], [-6.379, -2.317, 24.269], [-6.303, -12.933, 24.239], [-10.756, -10.212, 24.274]]}}], "notes_on_the_results": {"notes": ["the search could add or remove atoms at the chemical potentials given, as if from a reservoir, and the interface energy includes what that gained; had the two crystals been their only source, with pure elements left over or the alloy's proportions shifted, the same cells would give 1.63 J/m², or less if those elements reacted in turn", "along (001) this ordered alloy is a stack of pure planes, and the search tried only three of each face's four endings, so which parent compound's layer meets the contact, and a surplus of up to a plane, may come from that limit or from only a slight preference"]}, "run_times": ["structure search with the learned potential PET-MAD, 3 runs (271 to 315 atoms): 1,050 to 1,266 s each on 16 vCPUs (Intel Xeon).", "r²SCAN relaxation in our DFT code (315 atoms): 660 s on 60 vCPUs (Intel Xeon).", "r²SCAN single point in our DFT code (315 atoms): 1,233 s on 60 vCPUs (Intel Xeon)."]}